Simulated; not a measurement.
{"formula": "Ba2Cd2As2O", "space_group": "P6_3/mmc", "property": "refractive index and optical absorption", "method": {"name": "r²SCAN+rVV10 by independent particles, moved to HSE06's gap, without excitons, local fields, phonons or spin–orbit coupling", "program": "dft", "known_error": "In our tests on 54 crystals with direct gaps over 1.2 eV, it missed the refractive index measured below the gap by 3% on average, while Abbe numbers were about a quarter too high, and absorption near the edge was often only half the measured."}, "notes": ["The onsets share the error of HSE06's gap. In our tests on 150 semiconductors to which it gave 1 to 4 eV, HSE06 missed the measured gap by 0.3 eV on average, and was up to about 1 eV too narrow in ionic ones.", "The remaining notes are on the crystal's structure and ground state.", "The gap of an oxide of Zn, Cd, In or tetravalent Sn in r²SCAN+rVV10 is often half the real one."], "caution": "Some of these results are doubtful; see the notes after them.", "values": {"refractive_index_at_long_wavelengths": 3.04, "electronic_permittivity": 9.21, "refractive_index_at_589_nm": 3.45, "refractive_index_at_589_nm_by_polarisation": {"across c": 3.67, "along c": 2.96}, "birefringence_at_long_wavelengths": 0.544, "birefringence_at_589_nm": 0.709, "abbe_number": null, "onset_of_direct_absorption_at_1_per_μm_eV": 1.05, "onset_above_band_gap_eV": 0.04, "onset_of_direct_absorption_at_10_per_μm_eV": 2.22, "direct_absorption_at_589_nm_per_μm": 8.5, "efficiency_of_an_ideal_solar_cell_0.5_μm_thick_by_direct_absorption_percent": 29.8}, "structure": {"cell": {"a": 4.52, "c": 20.151}, "sites": [["Ba", "2a", 0, 0, 0], ["Ba", "2b", 0, 0, 0.25], ["Cd", "4f", "1/3", "2/3", 0.1367], ["As", "4f", "1/3", "2/3", 0.6035], ["O", "2c", "1/3", "2/3", 0.25]], "relaxed_in": "r²SCAN+rVV10", "starting_structure": "a calculated one from the Open Quantum Materials Database"}, "ground_state": {"method": "r²SCAN+rVV10", "program": "dft", "energy_above_hull_meV_per_atom": 0, "magnetic_order": "none"}, "notes_on_the_results": {"notes": ["Every transition is moved up by 0.28 eV, which makes the least direct gap 1.01 eV, as in HSE06. That is also its band gap.", "The transition across r²SCAN+rVV10's least direct gap, at Γ, is allowed: its Kane energy 2|p|²/m is 9.06 eV, as a mean over polarisations (14 across c and 0.00 along c). That is summed over the 2 transitions within about 0.03 eV of the lowest.", "Some polarisation reaches 1 per μm at 1.03 eV, and at 1.40 eV all of them do, a spread of 0.37 eV. By axis, it is first reached at 1.03 eV across c and 1.40 eV along c.", "Up to 8 eV, the mean ε₂, smoothed by 0.1 eV, has peaks of 11 at 3.7 eV and 10 at 4.9 eV.", "Light of 589 nm lies above the direct gap, so the index there is the real part of a complex one, which we haven't tested and which can change fast with the wavelength. The mean index rises by 0.3790 from 656 to 486 nm, for an Abbe number of 6.5, which doesn't count, since the crystal absorbs at or near those wavelengths.", "Sunlight (AM1.5G) offers 47.8 mA/cm² above the band gap of 1.01 eV, of which a film 500 nm thick on a mirror, with no reflection at its front, absorbs 45.1. With only the radiative loss of a perfect absorber with that gap, a film's efficiency would be 29.8%.", "Spin–orbit coupling, which is left out, narrows the band gap by 0.09 eV, and may move the onsets by as much."]}, "run_times": {"this_property": ["HSE06 single point (14 atoms, 72 k-points): 42 s on 16 vCPUs (Intel Xeon).", "r²SCAN+rVV10 single point with independent-particle optics (14 atoms, 128 k-points, 181 bands, k·p interpolation between the k-points): 1.7 min on 4 vCPUs (Intel Xeon).", "r²SCAN+rVV10 single point with independent-particle optics (14 atoms, 128 k-points, 1 k-point for the optics, 42 empty bands): 52 s on 4 vCPUs (Intel Xeon).", "Together these used 21 vCPU-minutes."]}}